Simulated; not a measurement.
{"formula": "TiFeRuSi", "space_group": "F-43m", "property": "point defect", "of": {"defect": "P on Si's site"}, "method": {"name": "r²SCAN supercell at one k-point, searched from several starting structures in PBEsol, corrected for its size, and set against HSE06's band edges", "program": "VASP 6.6.1, with our DFT code for the band edges and the permittivity, and pydefect 0.10.1 for the correction"}, "notes": ["Charges from +1 to −1 were calculated, in a supercell of 64 atoms whose images lie 10.1 Å apart. There, at one mean-value k-point, away from Γ, VASP relaxed eight defect structures with PBEsol, and then, with r²SCAN, the best at each charge that the defect held. A relaxation stops, often at its first step in the second functional, once it is predicted to gain under 4 meV more in the first or 8 meV in the second, and that gain is counted. One that runs out of steps may have up to 50 meV left. The size correction (after Kumagai and Oba) uses a static permittivity of 52.", "Only the nearest neighbours are listed, so longer bonds may be left out. HSE06 may make the gap of a non-magnetic compound of Fe far too wide, as it does pyrite's by over 1 eV, so levels may lie nearer one edge or both than is given. The edges' error also passes into the formation energies of charged states, and of those with a shallow or localised carrier.", "The remaining notes are on the crystal's structure and ground state.", "r²SCAN puts the magnetic metals Cr, Fe and Co too low in energy beside many of their compounds, so one that has been made can seem unstable, most of all where that element is among its competing phases.", "In an intermetallic compound, boride, carbide or silicide of a transition metal, the gap in r²SCAN can be too wide as well as too narrow."], "caution": "Some of these results are doubtful; see the notes after them.", "values": {"host_band_gap_eV": 1.37, "stable_charges": [1, 0], "transition_levels": [{"charges": "+1/0", "above_valence_band_eV": 1.37, "below_conduction_band_eV": 0.0, "kind": "shallow donor"}], "formation_energy_with_fermi_level_at_valence_band_top_eV": {"+1": 1.2, "0": 2.57}, "formation_energy_with_fermi_level_in_mid_gap_eV": 1.88, "growth_for_these_energies": {"favours_the_defect": "most", "chemical_potentials_from_elements_at_0_K_eV": {"P": -1.9, "Si": -1.0}, "in_equilibrium_with": ["the phases into which the crystal would decompose, in its place", "elemental Fe", "solid Fe₂TiSi from the Materials Project", "solid TiFeP from the Materials Project"]}}, "structure": {"cell": {"a": 5.821}, "sites": [["Ti", "4a", 0, 0, 0], ["Fe", "4c", 0.25, 0.25, 0.25], ["Ru", "4d", 0.75, 0.75, 0.75], ["Si", "4b", 0.5, 0.5, 0.5]], "relaxed_in": "r²SCAN", "starting_structure": "a calculated one from the Open Quantum Materials Database"}, "ground_state": {"method": "r²SCAN", "program": "our DFT code", "energy_above_hull_meV_per_atom": 39, "magnetic_order": "none"}, "notes_on_the_results": {"notes": ["Aligned by the mean electrostatic potential, HSE06's valence-band top lies 0.40 eV below r²SCAN's, and its conduction-band bottom 0.37 eV above r²SCAN's, whose gap is 0.61 eV with the supercell's settings. Unless it is said below, a deep level stays put while those edges move, so its depth changes by that edge's shift.", "The level (+1/0) is shallow: no deeper state of its electron was found by a search that began in PBEsol, and a hydrogen-like model with a calculated band mass of 0.6 free-electron masses binds it by under 0.01 eV.", "At a charge of +1, it has 4 Fe at 2.50 Å, 4 Ru at 2.50 Å and 6 Ti at 2.92 Å, where Si had 4 Fe at 2.52 Å, 4 Ru at 2.52 Å and 6 Ti at 2.91 Å.", "These energies put the crystal 39 meV per atom above its competing phases of other formulas, so it is taken as level with them, which narrows the chemical potentials' range or fixes them.", "This method can miss carriers that trap themselves on low-spin Co in its oxides, so it may miss one on Fe and Ru here, and a shallow level may in truth be deep. At a charge of −1 the extra electrons spread widely from each of the search's usual starting structures that settled in PBEsol, whose conduction band lies too low. So three distorted starting structures were relaxed again at a k-point where that band lies 0.20 eV higher. None gave a settled structure with those electrons localised in the gap. A DX centre isn't ruled out."], "on_the_method": {"known_error": "Twenty donors' levels were 0.15 eV from measured ones on average, but the seven deeper than 0.1 eV were 0.4 off and the worst 1.4; formation energies were 0.5 eV off for Schottky and Frenkel pairs, nearly all in halides, and a like calculation of neutral oxygen vacancies was 0.8 eV off."}}, "run_times": {"this_property": ["Our DFT code, r²SCAN single point (4 atoms, 6×6×6 k-mesh): 5 s on 4 vCPUs (AMD EPYC).", "Our DFT code, HSE06 single point with band energies (4 atoms, 7×7×7 k-mesh, bands at 2 k-points): 20 s on 16 vCPUs (AMD EPYC).", "Our DFT code, r²SCAN single point with band energies (4 atoms, 7×7×7 k-mesh, bands at 4 k-points): 5 s on 4 vCPUs (AMD EPYC).", "Our DFT code, r²SCAN DFPT Γ-point phonons, permittivity and Born charges with their ground state (4 atoms, 9×9×9 k-mesh, further k-points of its own for the field's response): 31 s on 4 vCPUs (AMD EPYC).", "pydefect, finite-size charge corrections, 7 runs: 2 to 3 s each on 4 vCPUs (AMD EPYC), summing to 16 s.", "Its runs, timed or not, include those on the perfect crystal, and any on an element, but not those behind its hull of competing phases."]}}